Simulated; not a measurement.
{"formula": "Cd2UF8", "space_group": "I-42m", "property": "effective masses", "method": {"name": "r²SCAN+U without spin–orbit coupling or phonons, as the bare bands' conductivity masses, averaged over each edge's carriers at 300 K", "program": "The DFT code and BoltzTraP2 26.3.1"}, "notes": ["A carrier's mass is the harmonic mean over directions.", "The distance to the next band is the least at one k-point, among the states within 0.1 eV of the edge.", "The masses are averaged over magnetic domains.", "A density-of-states mass is that of one band with both spins which would hold as many carriers.", "The moments are held in their order, which a real crystal may have lost at 300 K. Another order, even of nearly the same energy, can halve or double a heavy mass.", "Values are capped at 50 mₑ. A heavier mass is only rough, and the interpolation's noise can make it far too light.", "These masses can depend strongly on the U, and with the same U two codes differed by a quarter in one of our tests. Real carriers in such a crystal may hop as small polarons, which are left out.", "In reality an actinide's 5f bands are much changed by spin–orbit coupling and by correlation, which are left out, so the figures for any edge that is made of them are only a rough guide.", "Coordinates of k are in the reciprocal axes of the conventional cell.", "The remaining notes are on the crystal's structure and ground state.", "The ground state's moments on uranium are the spins alone, without the orbital moments that spin–orbit coupling brings. The real moments on uranium, and their order, may be quite different, or they may vanish.", "In our tests on UO₂, CeO₂ and CeF₃, the gap in r²SCAN+U was about 1 to 3 eV too narrow (against the measured gaps in Chen and Kaltsoyannis, J. Phys. Chem. C 126, 11426, 2022; Lukens et al., Chemical Science, 2023; and Itoh et al., Journal of Luminescence, 2009).", "With spin–orbit coupling a gap in r²SCAN+U is usually too narrow, so it needn't be nearer the real one than the gap without.", "r²SCAN+U can choose the wrong magnetic order, or give one to a crystal that really has none."], "caution": "Some of these results are doubtful; see the notes after them.", "values": {"electron_mass_mₑ": 18, "electron_masses_by_direction_mₑ": {"in the ab plane": 13, "along c": "over 50"}, "electron_density_of_states_mass_mₑ": 12, "effective_density_of_conduction_states_at_300_K_per_cm3": 1.1e+21, "conduction_bottom_at": "near k = (0.25, 0.24, 0)", "distance_to_the_next_conduction_band_of_its_spin_eV": 0.0, "distance_to_the_conduction_bottom_of_the_other_spin_eV": 0.5, "hole_mass_mₑ": 37, "hole_masses_by_direction_mₑ": {"in the ab plane": 34, "along c": 46}, "hole_density_of_states_mass_mₑ": 11, "effective_density_of_valence_states_at_300_K_per_cm3": 8.6e+20, "valence_top_at": "zone-boundary point k = (0, 0, 1)", "distance_to_the_next_valence_band_of_its_spin_eV": 0.18, "distance_to_the_valence_top_of_the_other_spin_eV": "over 3"}, "structure": {"cell": {"a": 5.287, "c": 11.604}, "sites": [["Cd", "4e", 0, 0, 0.3202], ["U", "2a", 0, 0, 0], ["F", "8i", 0.1896, 0.1896, 0.17], ["F", "8i", 0.2236, 0.2236, 0.44]], "relaxed_in": "r²SCAN+U (U = 1 eV on uranium)", "starting_structure": "a calculated one, made by putting other elements into a structure from the Materials Project or the Crystallography Open Database and relaxing it with the learned potential PET-OMat"}, "ground_state": {"method": "r²SCAN+U", "program": "dft", "energy_above_hull_meV_per_atom": 33, "magnetic_order": "ferromagnetic", "kind_of_order_is_decided_in_this_method": false}, "notes_on_the_results": {"notes": ["Electrons, whose edge lies at a point near k = (0.25, 0.24, 0): 13.4 mₑ in the ab plane and 55 along c, with a harmonic mean of 17.9. Their density-of-states mass, that of one band with both spins which would hold as many carriers as all their valleys do, is 12.1 mₑ. At the edge's own wavevector, the next band of its spin lies 0.17 eV higher. Among the states within 0.1 eV of the edge, that vertical distance falls to zero. The other spin's edge lies about 0.50 eV higher.", "Holes, whose edge lies at the zone-boundary point k = (0, 0, 1): 34.4 mₑ in the ab plane and 45.5 along c, with a harmonic mean of 37.5. Their density-of-states mass, that of one band with both spins which would hold as many carriers as all their valleys do, is 10.5 mₑ. At the edge's own wavevector, the next band of its spin lies 0.25 eV lower. Among the states within 0.1 eV of the edge, that vertical distance falls to about 0.18 eV. The other spin's edge lies about 3.08 eV lower.", "HSE06 puts the conduction bottom at Γ, so the electrons' masses may differ from these.", "The gap of these bands, 1.79 eV, is well under HSE06's, 3.31, so their edges may be other states than the real ones, or have other shapes.", "The remaining notes are on the crystal's structure and ground state.", "The magnetic order is undecided, since the lowest states are too close to rank with confidence.", "An order of the f orbitals shifts atoms by up to 0.01 Å, which is averaged out in the structure that is given."], "on_the_method": {"known_error": "We have no test on magnets or on bands as narrow as its electrons' and holes', whose masses depend strongly on the functional and the U, and whose real carriers often hop as small polarons."}}, "run_times": {"this_property": ["r²SCAN+U single point with band energies, 5 runs (11 atoms, 256 k-points, spin-polarised): from 33 s (bands at 106 k-points) to 77 s (bands at 1 k-point) on 16 vCPUs, summing to 4.5 min.", "BoltzTraP2, band interpolation and Boltzmann transport (11 atoms, 6 bands, 322 irreducible k-points): 5 s on 4 vCPUs (AMD EPYC).", "Together these used 73 vCPU-minutes."]}}